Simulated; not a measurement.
{"formula": "TiV3Sb2(PO4)6", "space_group": "P1", "property": "relaxed structure and formation energy", "method": {"name": "r²SCAN+U (U = 1.4 eV on Ti and 1 eV on V)", "program": "dft", "known_error": "On oxides and halides with a U in our tests, it missed measured formation enthalpies by 0.03 eV per atom and volumes by 1% on average. Its competing phases and elements may have used any of our builds. Put on one zero, their energies agreed within 0.13 meV per atom in nine of ten, but about one magnetic run in fifty ended in another state."}, "notes": ["DFT took every step of the relaxation. No distortion of lower symmetry was looked for, except any that an order of spins or orbitals brings, so the crystal may be unstable against one.", "The values with spin–orbit coupling rest on a further run, with no atom moved and the spins started along c. All the others leave it out.", "The hull is built from a list of measured and predicted phases of these elements, in the same method. Most of those were relaxed by a learned potential and then loosely by DFT, which in a few left the potential's cell as it was.", "The energies of the metals with a U, and of O₂, F₂ and Cl₂, each have a shift that is fitted to measured formation enthalpies.", "A label such as V1 counts that element's sites, in the structure's order.", "The formation energy is relative to Ti's fitted energy, V's fitted energy, rhombohedral Sb, black P (measured enthalpies usually start from red P or else from white P, which lies higher) and O₂'s fitted energy.", "In our tests on oxides, the gap in r²SCAN with a U missed measured ones by 0.5 eV on average, and was about as often too wide as too narrow.", "r²SCAN+U can choose the wrong magnetic order, or give one to a crystal that really has none.", "With a U, an order of the d orbitals can distort a crystal far more than it really does."], "caution": "Some of these results are doubtful; see the notes after them.", "values": {"formation_energy_eV_per_atom": -2.418, "energy_above_hull_meV_per_atom": 62, "band_gap_eV": 0.48, "gap_is_direct": false, "least_direct_gap_eV": 0.51, "density_g_per_cm3": 3.54, "volume_Å3_per_atom": 13.21, "magnetic_order": "ferromagnetic", "kind_of_order_is_decided_in_this_method": false, "net_moment_μB_per_formula_unit": 7.0, "formation_energy_with_spin_orbit_eV_per_atom": -2.416, "band_gap_with_spin_orbit_eV": 0.48, "dimensions_of_bonding": 3, "is_polar": true, "nearest_neighbours_Å": {"P–O": 1.5, "V–O": 1.9, "Ti–O": 1.97, "Sb–O": 2.08}, "neighbours": {"Ti": "6 O at 1.97 to 2.10 Å [TiO₆ octahedron, angles 82 to 95°]", "V1, V2 and V3": "6 O at 1.90 to 2.13 Å [VO₆ octahedron, uneven bonds, angles 74 to 100°]", "Sb1 and Sb2": "6 O (3 at 2.08 to 2.12 and 3 at 2.72 to 2.81 Å) [distorted SbO₃ trigonal pyramid]", "P1, P2, P3, P4, P5 and P6": "4 O at 1.50 to 1.60 Å", "O1, O5 and O20": "1 P at 1.50 to 1.52 Å and 1 Ti at 1.97 to 2.05 Å (P–O–Ti 152 to 154°)", "O2, O7, O10, O14, O19 and O22": "1 P at 1.60 Å, 1 Sb at 2.08 to 2.12 Å and 1 V at 2.07 to 2.13 Å", "O3, O18 and O23": "1 P at 1.52 Å, 1 Ti at 2.02 to 2.10 Å (P–O–Ti 139 to 146°) and 1 Sb at 2.72 to 2.81 Å", "O4, O8, O9, O12, O13, O16, O17, O21 and O24": "1 P at 1.50 to 1.53 Å and 1 V at 1.90 to 2.02 Å (P–O–V 147 to 155°)", "O6, O11 and O15": "1 P at 1.52 Å, 1 V at 1.99 to 2.07 Å (P–O–V 139 to 144°) and 1 Sb at 2.72 to 2.79 Å"}, "shortest_distances_of_other_pairs_Å": {"V–Sb": 3.0, "Ti–Sb": 3.57}, "lowest_mixture_of_other_formulas": [{"formula": "VPO4", "space_group": "Cmcm", "share_of_atoms": 0.5, "formation_energy_eV_per_atom": -2.574, "structure_is_from": "the Materials Project"}, {"formula": "SbPO4", "space_group": "P2_1/m", "share_of_atoms": 0.278, "formation_energy_eV_per_atom": -2.124, "structure_is_from": "the Materials Project"}, {"formula": "Ti2O(PO4)2", "space_group": "C2/m", "share_of_atoms": 0.12, "formation_energy_eV_per_atom": -2.893, "structure_is_by_analogy": true}, {"formula": "TiP2O7", "space_group": "P2_1/c", "share_of_atoms": 0.093, "formation_energy_eV_per_atom": -2.761, "structure_is_by_analogy": true}, {"formula": "Sb", "share_of_atoms": 0.009}], "energy_above_that_mixture_meV_per_atom": 62}, "structure": {"cell": {"a": 8.605, "b": 8.61, "c": 8.912, "alpha": 61.23, "beta": 61.24, "gamma": 60.05}, "sites": [["Ti", "1a", 0, 0, 0], ["V", "1a", 0.2063, 0.2059, 0.3886], ["V", "1a", 0.5009, 0.5003, 0.5005], ["V", "1a", 0.7045, 0.704, 0.8874], ["Sb", "1a", 0.3435, 0.337, 0.9831], ["Sb", "1a", 0.8431, 0.8416, 0.4819], ["P", "1a", 0.1047, 0.8152, 0.6873], ["P", "1a", 0.3201, 0.6036, 0.1841], ["P", "1a", 0.3984, 0.1063, 0.6815], ["P", "1a", 0.6013, 0.8933, 0.1873], ["P", "1a", 0.8175, 0.3991, 0.6787], ["P", "1a", 0.8971, 0.3203, 0.1814], ["O", "1a", 0.0482, 0.8491, 0.8616], ["O", "1a", 0.0916, 0.3001, 0.1835], ["O", "1a", 0.1323, 0.7648, 0.1796], ["O", "1a", 0.1358, 0.9793, 0.5181], ["O", "1a", 0.2464, 0.0539, 0.8533], ["O", "1a", 0.2664, 0.627, 0.6849], ["O", "1a", 0.3029, 0.4282, 0.1822], ["O", "1a", 0.3531, 0.548, 0.3575], ["O", "1a", 0.3721, 0.1412, 0.5094], ["O", "1a", 0.4255, 0.0879, 0.192], ["O", "1a", 0.4298, 0.2697, 0.6733], ["O", "1a", 0.4822, 0.6406, 0.0109], ["O", "1a", 0.5438, 0.7414, 0.3585], ["O", "1a", 0.5918, 0.9297, 0.684], ["O", "1a", 0.6309, 0.4329, 0.669], ["O", "1a", 0.634, 0.8734, 0.0138], ["O", "1a", 0.7457, 0.3475, 0.3549], ["O", "1a", 0.764, 0.9197, 0.1868], ["O", "1a", 0.7998, 0.5935, 0.6781], ["O", "1a", 0.8451, 0.2496, 0.8535], ["O", "1a", 0.8697, 0.4845, 0.0107], ["O", "1a", 0.9279, 0.7942, 0.6909], ["O", "1a", 0.9319, 0.1353, 0.1673], ["O", "1a", 0.9829, 0.3705, 0.5081]], "relaxed_in": "r²SCAN+U (U = 1.4 eV on Ti and 1 eV on V)", "before_relaxation": {"source": "a calculated one from the Materials Project", "space_group": "R3", "cell": {"a": 8.719, "c": 22.046}, "sites": [["Ti", "3a", 0, 0, 0], ["V", "3a", 0, 0, 0.2048], ["V", "3a", 0, 0, 0.4966], ["V", "3a", 0, 0, 0.7042], ["Sb", "3a", 0, 0, 0.3456], ["Sb", "3a", 0, 0, 0.8478], ["P", "9b", 0.0011, 0.291, 0.102], ["P", "9b", 0.0028, 0.711, 0.6018], ["O", "9b", 0.0026, 0.1892, 0.0438], ["O", "9b", 0.0098, 0.8056, 0.5434], ["O", "9b", 0.0159, 0.8315, 0.2704], ["O", "9b", 0.0197, 0.1858, 0.7694], ["O", "9b", 0.1372, 0.6708, 0.3269], ["O", "9b", 0.1398, 0.4666, 0.8261], ["O", "9b", 0.1674, 0.4778, 0.0977], ["O", "9b", 0.1703, 0.685, 0.6015]]}}, "notes_on_the_results": {"notes": ["The crystal's relaxation began in space group R3 with 36 atoms in the primitive cell, and didn't keep that symmetry.", "Through its 6 O, Ti shares a face with 1 Sb, and corners with 6 P. Through its 6 O, each V shares a face with 1 Sb, and corners with 6 P. Through its 6 O, Sb1 shares faces with 2 V, and corners with 6 P. Through its 6 O, Sb2 shares faces with 1 Ti and 1 V, and corners with 6 P. Through its 4 O, each P shares corners with 1 Ti, 3 V and 2 Sb.", "Started from a learned potential's guess instead, DFT ends with 20 of the 36 atoms over 0.15 Å from the places that are given, by up to 0.42 Å for O, in a cell that is strained by up to 4%. That is 131 meV higher for all 36 atoms together, though on another k-mesh.", "No other structure of this formula was found to lie lower.", "The magnetic order is undecided, since the lowest states are too close to rank with confidence.", "The gap depends on the order: in r²SCAN+U and on the same k-points, another state, with opposed spins and no net moment, has a gap that is 0.05 eV wider.", "Occupations of the d shells' natural orbitals, out of 1 for each spin, with U = 1.4 eV on Ti and 1 eV on V: Ti, majority 0.96, 0.21, 0.18, 0.10 × 2 and minority 0.19, 0.17, 0.09 × 2, 0.06; V1, majority 0.99, 0.98, 0.23, 0.20, 0.16 and minority 0.20, 0.18, 0.10, 0.08, 0.06; V2, majority 0.99, 0.98, 0.23, 0.19, 0.14 and minority 0.19, 0.18, 0.09, 0.07, 0.06; V3, majority 0.99, 0.98, 0.23, 0.20, 0.15 and minority 0.20, 0.18, 0.10, 0.08, 0.06.", "The electrons with a U may settle in several states, and this is the lowest that a search found in this cell. The orbitals with a U have less symmetry than the starting structure, and the atoms were free to follow.", "The band gap is indirect, from the zone-boundary point k = (0.5, 0.5, 0) to Γ. Both edges of the gap belong to the majority spin. The least direct gap within one spin lies at the zone-boundary point k = (0.5, 0.5, 0). Here k is in the reciprocal axes of the conventional cell."]}, "run_times": {"relaxation_and_ground_state": ["The learned potential PET-OMat, first guess at the structure, which DFT may not use (36 atoms): 14 s on 4 vCPUs (AMD EPYC).", "r²SCAN+U single point, 2 runs (36 atoms, 25 k-points, spin-polarised): 45 to 54 s each on 16 vCPUs (AMD EPYC).", "r²SCAN+U search for the lowest filling of the orbitals, 2 runs (36 atoms, 9 k-points, spin-polarised, light settings): 25 to 28 min each on 4 vCPUs (AMD EPYC).", "r²SCAN+U search for the lowest filling of the orbitals, 4 runs (36 atoms, 8 k-points, spin-polarised, light settings): 53 s to 8.3 min each on 16 vCPUs (AMD EPYC), summing to 15 min.", "r²SCAN+U single point, 92 runs: from 17 s (36 atoms, 12 k-points, spin-polarised, light settings) to 8.7 min (36 atoms, 192 k-points, spin-polarised) on 16 vCPUs (AMD EPYC), summing to 2.5 h.", "r²SCAN+U relaxation, 15 runs (spin-polarised): from 1.9 min (36 atoms, 3×3×3 k-mesh, 8 steps) to 40 min (36 atoms, 98 k-points, 31 steps) on 16 vCPUs (AMD EPYC), summing to 2.1 h.", "r²SCAN+U relaxation (36 atoms, 48 k-points, spin-polarised, 13 steps): 28 min on 16 vCPUs (AMD EPYC).", "r²SCAN+U relaxation, 2 runs (36 atoms, spin-polarised): 17 min (108 k-points, 2 steps) and 37 min (48 k-points, 13 steps) on 32 vCPUs (AMD EPYC).", "r²SCAN+U single point with band energies, 3 runs (36 atoms, spin-polarised): from 49 s (3×3×3 k-mesh, bands at 19 k-points) to 5.7 min (144 k-points, bands at 198 k-points) on 16 vCPUs, summing to 11 min.", "r²SCAN+U+SOC single point with band energies (36 atoms, 3×3×3 k-mesh, bands at 19 k-points): 2.2 min on 16 vCPUs (AMD EPYC).", "Together these used 121 vCPU-hours."]}}